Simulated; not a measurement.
{"formula": "CsYIn2I6", "space_group": "R3", "property": "relaxed structure and formation energy", "method": {"name": "r²SCAN+rVV10", "program": "our DFT code"}, "notes": ["A learned potential took the relaxation's first steps, and DFT finished it. No distortion of lower symmetry was looked for, except any that an order of spins or orbitals brings, so the crystal may be unstable against one.", "The values with spin–orbit coupling rest on a further run, with no atom moved. All the others leave it out. In our tests on six compounds, our DFT code and VASP differed by 0.01 eV per atom on average in the coupling's effect on the formation energy.", "The hull is built from a list of measured and predicted phases of these elements, in the same method. Most of those were relaxed by a learned potential and then loosely by DFT, which in a few left the potential's cell as it was.", "In our tests the cohesive energies of 22 transition metals missed by 0.4 eV per atom on average, and a compound carries its elements' errors in proportion.", "A label such as In1 counts that element's sites, in the structure's order.", "The formation energy is relative to bcc Cs, hcp Y (ferromagnetic in r²SCAN+rVV10, unlike the real metal; the moments lower that metal by about 40 meV per Y atom), fcc In and solid I₂.", "Our list of phases has no other structure of this formula, so none was compared.", "The gap of a halide in r²SCAN+rVV10 is typically 25 to 35% too narrow, by our tests."], "structure": {"cell": {"a": 8.528, "c": 22.597}, "sites": [["Cs", "3a", 0, 0, 0], ["Y", "3a", 0, 0, 0.4816], ["In", "3a", 0, 0, 0.2902], ["In", "3a", 0, 0, 0.8127], ["I", "9b", 0.0023, 0.2928, 0.5569], ["I", "9b", 0.025, 0.608, 0.0649]], "relaxed_in": "r²SCAN+rVV10", "before_relaxation": {"source": "a calculated one from the Alexandria database", "space_group": "R3", "cell": {"a": 8.693, "c": 23.345}, "sites": [["Cs", "3a", 0, 0, 0], ["Y", "3a", 0, 0, 0.4863], ["In", "3a", 0, 0, 0.2965], ["In", "3a", 0, 0, 0.8113], ["I", "9b", 0.0032, 0.2944, 0.5572], ["I", "9b", 0.0371, 0.6244, 0.0705]]}}, "values": {"formation_energy_eV_per_atom": -1.161, "energy_above_hull_meV_per_atom": 72, "cohesive_energy_eV_per_atom": 3.07, "band_gap_eV": 2.33, "gap_is_direct": false, "least_direct_gap_eV": 2.39, "density_g_per_cm3": 4.25, "volume_Å3_per_atom": 47.44, "magnetic_order": "none", "formation_energy_with_spin_orbit_eV_per_atom": -1.144, "band_gap_with_spin_orbit_eV": 2.28, "least_direct_gap_with_spin_orbit_eV": 2.32, "dimensions_of_bonding": 3, "is_polar": true, "nearest_neighbours_Å": {"Y–I": 3.01, "In–I": 3.32, "Cs–I": 3.75}, "neighbours": {"Cs": "6 I (3 at 3.75 and 3 at 3.91 Å) [CsI₆ octahedron, angles 82 to 106°]", "Y": "6 I (3 at 3.01 and 3 at 3.06 Å) [YI₆ octahedron, angles 86 to 98°]", "In1": "6 I (3 at 3.40 and 3 at 3.44 Å) [InI₆ octahedron, angles 75 to 102°]", "In2": "6 I (3 at 3.32 and 3 at 3.49 Å) [InI₆ octahedron, angles 75 to 98°]", "I1": "1 Y at 3.01 Å, 2 In at 3.40 and 3.49 Å and 1 Cs at 3.91 Å", "I2": "1 Y at 3.06 Å, 2 In at 3.32 and 3.44 Å and 1 Cs at 3.75 Å"}, "lowest_mixture_of_other_formulas": [{"formula": "InI", "space_group": "Cmcm", "share_of_atoms": 0.4, "formation_energy_eV_per_atom": -0.522, "structure_is_from": "the Materials Project"}, {"formula": "Cs3YI6", "space_group": "P4_2/m", "share_of_atoms": 0.333, "formation_energy_eV_per_atom": -1.773, "structure_is_by_analogy": true}, {"formula": "YI3", "space_group": "R-3", "share_of_atoms": 0.267, "formation_energy_eV_per_atom": -1.624, "structure_is_from": "the Materials Project"}], "energy_above_that_mixture_meV_per_atom": 72}, "notes_on_the_results": {"notes": ["Through its 6 I, Y shares a face with 1 In, edges with 3 In, and corners with 3 In. Through its 6 I, In1 shares a face with 1 Y, and corners with 3 Y and 6 In (In–I–In 118 to 150°). Through its 6 I, In2 shares edges with 3 Y, and corners with 6 In (In–I–In 118 to 150°). That count leaves out Cs.", "No moments survive from a start with parallel spins.", "The band gap is indirect, from Γ to the zone-boundary point k = (0.5, 0, 0.5). The least direct gap lies at a point near k = (0, 0, 0.2). Here k is in the reciprocal axes of the conventional cell."], "on_the_method": {"known_error": "On compounds with a large volume per atom in our tests, it missed measured formation enthalpies by 0.06 eV per atom and volumes by 1.7% on average. Its competing phases and elements may have used any of our builds. Put on one zero, their energies agreed within 0.13 meV per atom in nine of ten, but about one magnetic run in fifty ended in another state."}}, "run_times": {"relaxation_and_ground_state": ["The learned potential PET-MAD, first guess at the structure, which DFT may not use (10 atoms): 8 s on 4 vCPUs (AMD EPYC).", "Our DFT code, r²SCAN+rVV10 single point, 2 runs (10 atoms): 11 s (16 k-points) and 17 s (25 k-points, spin-polarised) on 4 vCPUs (Intel Xeon).", "Our DFT code, r²SCAN+rVV10 relaxation, 2 runs (10 atoms): 11 s (98 k-points, 2 steps) and 14 s (25 k-points, 6 steps) on 16 vCPUs (Intel Xeon).", "Our DFT code, r²SCAN+rVV10 single point with band energies (10 atoms, 25 k-points, bands at 44 k-points): 9 s on 16 vCPUs (Intel Xeon).", "Our DFT code, r²SCAN+rVV10 single point with band energies, 2 runs (10 atoms, 25 k-points): 19 s (bands at 7 k-points) and 29 s (bands at 25 k-points) on 4 vCPUs (Intel Xeon).", "Our DFT code, r²SCAN+rVV10+SOC single point with band energies (10 atoms, 16 k-points, bands at 11 k-points): 18 s on 16 vCPUs (Intel Xeon).", "Together these used 19 vCPU-minutes."]}}